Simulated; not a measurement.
{"formula": "Ca2Pd3Bi4", "space_group": "I4/mmm", "property": "optical response and colour of a metal", "method": {"name": "r²SCAN+rVV10", "program": "dft", "known_error": "In our tests on 21 metals, its reflectance near 633 nm missed the measured one by 4 percentage points in the median, but by 19 to 28 in copper, TiN and AuAl₂, and in an earlier test by 38 in VN."}, "notes": ["The spectrum is that of independent particles, without local fields or spin–orbit coupling. The free electrons' damping isn't calculated, but taken as 0.1 eV. The transitions between bands are smeared by 0.1 eV, and their lifetimes, which would smooth peaks and dips, are left out.", "A reflectance is a flat surface's at normal incidence, and the colour is that of its mirror reflection in daylight. They and ε are means over polarisations. The film is free-standing and has that mean ε, and the sunlight is AM1.5G. The sphere is far smaller than the wavelength, and a value for a range is a mean over photon energy. The dip is the lowest clear local minimum from 390 to 750 nm, and its place is only rough.", "The lowest plasmon is taken as the first energy at which ε₁ rises through zero with an ε₂ under 2, or under 5 if that zero is sharp. The strongest peak of energy loss can lie far higher. Over 8 eV ε₁ often grazes zero, so the plasmon can be many eV wide, and another zero could have counted. Its energy hasn't been tested against measurement."], "values": {"unscreened_plasma_energy_of_free_electrons_eV": 3.82, "least_unscreened_plasma_energy_over_polarisations_eV": 1.41, "polarisation_of_plasmon_and_onset": "across c", "lowest_plasmon_eV": 12.85, "interband_onset_eV": null, "reflectance_percent": {"450 nm": 40, "550 nm": 50, "633 nm": 61, "650 nm": 62}, "permittivity_at_633_nm": {"ε1": -6.7, "ε2": 11}, "dip_in_reflectance": {"wavelength_nm": 490, "reflectance_percent": 38}, "interband_ε2": {"0.5 eV": 66, "0.75 eV": 52, "1 eV": 39, "1.25 eV": 28, "1.5 eV": 20, "2 eV": 10, "3 eV": 10, "5 eV": 6.4}, "plasmonic_quality_−ε1/ε2_at_633_nm": 0.63, "colour_CIELAB": {"L*": 76, "a*": 8, "b*": 12, "C*": 14}, "sunlight_absorbed_by_an_opaque_piece_percent": 39, "daylight_through_a_10_nm_film_percent": 44, "width_of_hyperbolic_range_eV": 0.0, "absorption_of_a_small_sphere_in_water_um2_per_um3": {"400 to 700 nm": 24, "700 to 1350 nm": 5.0}, "mean_interband_ε2_from_800_to_2500_nm": 39}, "structure": {"cell": {"a": 4.65, "c": 41.646}, "sites": [["Ca", "4e", 0, 0, 0.0513], ["Ca", "4e", 0, 0, 0.1871], ["Pd", "4c", 0, 0.5, 0], ["Pd", "4d", 0, 0.5, 0.25], ["Pd", "4e", 0, 0, 0.3475], ["Bi", "4e", 0, 0, 0.284], ["Bi", "4e", 0, 0, 0.4609], ["Bi", "8g", 0, 0.5, 0.1168]], "relaxed_in": "r²SCAN+rVV10", "starting_structure": "a guess, made by putting other elements into another crystal's structure, and relaxing or resizing it with learned potentials"}, "ground_state": {"method": "r²SCAN+rVV10", "program": "dft", "energy_above_hull_meV_per_atom": 37, "magnetic_order": "none"}, "notes_on_the_results": {"notes": ["The free electrons' plasma energy is 3.82 eV (4.6 across c and 1.4 along c). The plasmon is given for light polarised across c, where the crystal conducts best. That polarisation's ε₁ first rises through zero at 2.55 eV, but with an ε₂ of 7.9 that is too damped to count as a plasmon. The lowest zero that is sharp, or has little loss, is the plasmon at 12.85 eV.", "Up to 8 eV, the mean ε₂ of the transitions between bands has a local peak of 11 at 3.2 eV. For light polarised across c, the ε₂ of the transitions between bands is already over 1 at 0.3 eV, the lowest energy that is looked at, so no onset is given. A clear window, in which it stays under 1 just above the plasmon, is looked for only where the plasmon lies under 5 eV.", "At 633 nm, by axis, ε is −9.0 + 9.4i across c and −2.1 + 13i along c. Depending on the polarisation, it reflects 66% across c and 50% along c, a contrast of 16 points.", "Between 0.5 and 5 eV, a small sphere of it in water absorbs with its most prominent peak at 2.36 eV, where its cross-section for each volume is 32 μm² per μm³ and ε is −2.9 + 6.6i for the polarisation that absorbs most. By 5 eV that cross-section has risen further, to 73. The sphere's plasmon needs ε₁ near −3.5 and a small ε₂.", "From 0.3 eV, the lowest energy that is looked at, to 1.04 eV, ε₁ is negative for one polarisation and positive for another, and that is the widest of several such stretches. But to count as hyperbolic it has to be larger in size than ε₂ in both, and no such range is 0.05 eV wide. Within that stretch it comes nearest at 0.64 eV, where ε is −48 + 72i across c and 20 + 43i along c."]}, "run_times": {"this_property": ["r²SCAN+rVV10 single point with independent-particle optics (18 atoms, 200 k-points, 312 bands, k·p interpolation between the k-points): 2.0 min on 16 vCPUs (Intel Xeon)."]}}